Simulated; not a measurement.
{"formula": "PtN2S2", "space_group": "C2/m", "property": "Seebeck coefficient against doping and temperature", "of": {"carriers": "electrons"}, "method": {"name": "Boltzmann equation at a constant relaxation time, on HSE06's bands with spin–orbit coupling, as our own script fitted them to its levels and r²SCAN's", "program": "The DFT code and BoltzTraP2 26.3.1", "known_error": "In our only tests with gaps over 1 eV in r²SCAN, on three oxides and TiCoSb, whose gaps reach 2.2 eV, it fell short of all 14 measured coefficients, typically by a third. Our checks add no k-points between the lines that a note describes, so a value can occasionally be off by several times what they show, above all where many bands cross near an edge, as in a supercell."}, "notes": ["Each mass is that of one parabolic band with as many electrons and the same conductivity or Seebeck coefficient.", "While one sign of carrier conducts, the coefficient depends on how the relaxation time changes with energy, and not on its length. The second set of values has scattering in proportion to the density of states, which in doped crystals missed measurements by more, nearly always falling short, and sometimes had the wrong sign.", "Doping only moves the Fermi level in the static crystal's bands, which is crude at 10²¹ per cm³. Phonon drag and polarons are left out, and whether the crystal can be so doped or so heated isn't calculated.", "The remaining notes are on the crystal's structure and ground state.", "The gap in r²SCAN+rVV10 is typically 20 to 30% too narrow, by our tests."], "caution": "Some of these results are doubtful; see the notes after them.", "values": {"net_doping_per_cm3": [1e+18, 1e+19, 1e+20, 1e+21], "seebeck_coefficient_microvolt_per_K": {"300 K": [-722, -524, -328, -142], "600 K": [-790, -592, -393, -197], "900 K": [-820, -621, -423, -224]}, "seebeck_coefficient_with_scattering_by_density_of_states_microvolt_per_K": {"300 K": [-646, -449, -261, -115], "600 K": [-758, -559, -363, -178], "900 K": [-811, -613, -415, -223]}, "seebeck_coefficient_by_axis_microvolt_per_K": {"best conducting": {"300 K": [-715, -517, -321, -140], "600 K": [-788, -590, -392, -196], "900 K": [-819, -620, -422, -223]}, "second": {"300 K": [-734, -536, -338, -146], "600 K": [-794, -596, -397, -199], "900 K": [-822, -623, -425, -226]}, "third": {"300 K": [-652, -454, -259, -81], "600 K": [-730, -531, -334, null], "900 K": [null, null, null, null]}}, "conductivity_over_relaxation_time_1e18_per_ohm_m_s": {"300 K": [0.039, 0.39, 3.9, 37], "600 K": [0.034, 0.34, 3.4, 33], "900 K": [0.03, 0.3, 3.0, 29]}, "conductivity_over_relaxation_time_by_axis_1e18_per_ohm_m_s": {"best conducting": {"300 K": [0.063, 0.63, 6.2, 57], "600 K": [0.053, 0.53, 5.3, 50], "900 K": [0.046, 0.46, 4.6, 44]}, "second": {"300 K": [0.052, 0.52, 5.2, 52], "600 K": [0.048, 0.48, 4.8, 47], "900 K": [0.043, 0.43, 4.3, 41]}, "third": {"300 K": [0.0024, 0.024, 0.22, 1.4], "600 K": [0.0012, 0.012, 0.12, null], "900 K": [null, null, null, null]}}, "fermi_level_above_the_conduction_band_bottom_eV": {"300 K": [-0.14, -0.08, -0.02, 0.06], "600 K": [-0.35, -0.23, -0.11, 0.02], "900 K": [-0.58, -0.4, -0.22, -0.02]}, "conductivity_mass_in_electron_masses": {"300 K": [0.72, 0.72, 0.72, 0.76], "600 K": [0.83, 0.83, 0.83, 0.87], "900 K": [0.94, 0.95, 0.95, 0.99]}, "seebeck_mass_in_electron_masses": {"300 K": [5.9, 5.9, 5.9, 5.6], "600 K": [5.0, 5.0, 4.9, 4.7], "900 K": [4.2, 4.2, 4.1, 3.9]}, "highest_power_factor_over_relaxation_time_1e10_W_per_m_K2_s": {"300 K": 76, "600 K": 130, "900 K": 140}, "doping_at_that_power_factor_per_cm3": {"300 K": 8e+20, "600 K": 1e+21, "900 K": 1e+21}, "seebeck_coefficient_at_that_power_factor_microvolt_per_K": {"300 K": -163, "600 K": -197, "900 K": -224}, "gap_of_these_bands_eV": 2.66}, "structure": {"cell": {"a": 6.117, "b": 3.528, "c": 9.237, "beta": 95.18}, "sites": [["Pt", "2a", 0, 0, 0], ["N", "4i", 0.0416, 0, 0.45], ["S", "4i", 0.3149, 0, 0.8651]], "relaxed_in": "r²SCAN+rVV10", "starting_structure": "a calculated one from the Alexandria database"}, "ground_state": {"method": "r²SCAN+rVV10", "program": "dft", "energy_above_hull_meV_per_atom": 20, "magnetic_order": "none"}, "notes_on_the_results": {"notes": ["The bands are r²SCAN's, corrected by a fit to HSE06's own levels at 68 k-points. Near the edges the fit misses a point that is left out of it by about 4 meV, on average.", "The bands have a gap of 2.66 eV, against a gap of 1.96 eV in r²SCAN with spin–orbit coupling.", "Within 0.3 eV of their bottom, the conduction bands have minima at a point near k = (0.47, 0, −0.52) (2 valleys), at a point near k = (0, 0.48, 0.5) (2 valleys), at a point near k = (0.71, 0.24, −0.38) (4 valleys, 0.02 eV higher) and at a point near k = (0.23, 0.23, −0.1) (4 valleys, 0.03 eV higher). Here k is in the reciprocal axes of the conventional cell. Valleys with a barrier of under 15 meV between them count as one. Where two bands cross, the interpolation can make the crossing look like a valley.", "The sums count the calculated bands' states within 1.2 eV of the band edges, with BoltzTraP2's limit on the Fermi function's argument (fd._FD_XMAX) set to 60. For the second set, our script finds the mean squared velocity at each energy in bins of 0.005 meV, on up to eight randomly shifted k-meshes.", "BoltzTraP2 interpolated the bands from 2,486 k-points that symmetry leaves distinct, and misses further points near the edges by about 1 meV. The crystal's lattice planes lie up to 9.2 Å apart, so each k-point near a band edge was put on a line of 16 across the zone, at right angles to those planes. As a check, the sums were repeated with lines of half as many, and with a Fourier series that is smoother from one line to the next, each time with other random shifts. That changes the given tables of Seebeck coefficients and conductivities by 1% or less, with a coefficient's size taken as at least 86 μV/K and at most 500. The values along an axis are null wherever it conducts under 2% as well as the best, since the fit's errors of a few meV can exceed the bands' own dispersion along it.", "The values without an axis are for grains of all orientations side by side. In so low a symmetry the axes are the conductivity's principal ones, which are found anew at each doping and temperature. It can conduct under 5% as well along the third as it does at best, so the coefficient there is of little use.", "The highest power factor is sought among the dopings of 10¹⁷ to 10²¹ per cm³ that give the coefficient the carriers' own sign, and leave the Fermi level within 0.5 eV of the gap. At 600 and 900 K it is still rising at one of those limits."]}, "run_times": {"this_property": ["r²SCAN single point, 2 runs (5 atoms): 5 s (98 k-points) and 11 s (384 k-points) on 4 vCPUs (AMD EPYC).", "r²SCAN single point with band energies, 3 runs (5 atoms, 98 k-points): from 5 s (bands at 15 k-points) to 8 s (bands at 165 k-points) on 4 vCPUs (AMD EPYC), summing to 19 s.", "r²SCAN+SOC single point with band energies, 5 runs (5 atoms, 98 k-points): from 6 s (bands at 60 k-points) to 12 s (bands at 263 k-points) on 16 vCPUs (AMD EPYC), summing to 47 s.", "r²SCAN+SOC single point with band energies, 2 runs (5 atoms, 98 k-points): 19 s (bands at 38 k-points) and 22 s (bands at 20 k-points) on 4 vCPUs (Intel Xeon).", "Gaussian-process model of a hybrid's correction to the bands, 3 runs: 2 to 3 s each on 4 vCPUs (AMD EPYC), summing to 7 s.", "HSE06+SOC single point with band energies, 2 runs (5 atoms, 54 k-points, light settings): 22 s (bands at 20 k-points) and 27 s (bands at 28 k-points) on 16 vCPUs (AMD EPYC).", "r²SCAN+SOC single point with band energies, 8 runs (5 atoms, 98 k-points): from 9 s (bands at 231 k-points) to 12 s (bands at 230 k-points) on 16 vCPUs (Intel Xeon), summing to 86 s.", "BoltzTraP2, band interpolation and Boltzmann transport, 3 runs (5 atoms, 6 bands): from 26 s (1,258 irreducible k-points) to 69 s (2,486 irreducible k-points) on 4 vCPUs (AMD EPYC), summing to 2.6 min.", "BoltzTraP2, band interpolation and search for valleys (5 atoms, 6 bands, 645 irreducible k-points): 8 s on 4 vCPUs (AMD EPYC).", "Together these used 65 vCPU-minutes."]}}